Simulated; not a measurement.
{"formula": "Be2SiO4", "space_group": "R-3", "property": "the electronic and static permittivities, Born charges and optical vibrations at Γ", "method": {"name": "the dielectric response, starting from the crystal as relaxed in r²SCAN0", "program": "our DFT code", "run_in": "r²SCAN0", "as_run": ["Our DFT code calculated the response to a field and the vibrations at Γ by perturbation theory in r²SCAN0, for the relaxed crystal."], "by_quantity": ["birefringence: r²SCAN0, of the electrons alone, at long wavelengths; in size", "refractive index: r²SCAN0, of the electrons alone, at long wavelengths"], "in_general": "Perturbation theory gives the electronic permittivity and, except in most magnets, the Born charges. Where it can't take the ground state's functional, another stands in. Harmonic vibrations give the ions' part. Against measurements, r²SCAN's electronic permittivity was typically 5% off (HSE06's 2%), at worst 31% high or 66% low, and the top frequency 3%. Across 120 crystals, r²SCAN's static permittivity was typically 4% off below 20, and 21% above. Our DFT code gives the electrons' response and force constants. A repeat uses VASP. Our own scripts take slopes where runs give only forces or Berry phases, impose symmetry and sum rules, find the modes, and apply Gonze and Lee's formulas."}, "notes": ["Our DFT code calculated the response to a field and the vibrations at Γ by perturbation theory in r²SCAN0, for the relaxed crystal."], "values": {"electronic_permittivity": 2.63, "static_permittivity": 5.7, "refractive_index": 1.623, "birefringence": 0.015, "lowest_optical_vibration_at_Γ_in_cm⁻¹": 165, "highest_vibration_at_Γ_without_the_longitudinal_shift_in_cm⁻¹": 1061, "highest_vibration_at_Γ_with_the_longitudinal_shift_in_cm⁻¹": 1155}, "structure": {"cell": {"a": 12.397, "c": 8.196}, "sites": [["Be", "18f", 0.0155, 0.2099, 0.4156], ["Be", "18f", 0.0174, 0.2117, 0.0844], ["Si", "18f", 0.0158, 0.2116, 0.7499], ["O", "18f", 0, 0.667, 0.5834], ["O", "18f", 0.0866, 0.2089, 0.5848], ["O", "18f", 0.0881, 0.2094, 0.2498], ["O", "18f", 0.0877, 0.21, 0.9151]], "relaxed_in": "r²SCAN0", "starting_structure": "a measured one from the Crystallography Open Database"}, "notes_on_the_results": {"notes": ["Electronic permittivity ε∞, with the ions held: 2.62 in the plane of a and b and 2.67 along c, with a mean of 2.63. Well below the gap and above the vibrations, the mean gives a refractive index of 1.623, and the birefringence is 0.015, with the higher index for a field along c.", "Born charges in e, as means over directions, with their range over an element's sites: Be +1.93, Si +3.23, O −1.78 to −1.77.", "Static permittivity, with the ions free and the cell held: 5.68 in the plane of a and b and 5.83 along c, with a mean of 5.73. Of the 3.09 that the ions add to the mean, 0.70 comes from the vibration at 711 cm⁻¹ (kinetic energy 52% Be and 47% O), 0.31 from that at 433 cm⁻¹ (79% O and 11% Si) and 0.31 from that at 746 cm⁻¹ (63% Be and 35% O). The lowest vibration that adds 0.1 or more is at 359 cm⁻¹ (94% O), and adds 0.15. The polar vibrations' mean frequency, weighted by what each adds and taken over inverse squares, is 633 cm⁻¹.", "Optical vibrations at Γ, without the longitudinal shift, run from 165 to 1061 cm⁻¹, and number 123. The lowest one's kinetic energy is 72% O and 19% Si, and the highest one's 59% O, 30% Si and 11% Be. With the field that a long polar wave brings, the highest frequency in any direction is 1155 cm⁻¹, and that vibration's kinetic energy is 51% O, 25% Si and 24% Be."]}, "run_times": {"this_calculation": ["Our DFT code, r²SCAN0 DFPT Γ-point phonons with their ground state (42 atoms, 3×3×3 k-mesh): 1.8 h on 32 vCPUs (Intel Xeon).", "Our DFT code, r²SCAN0 single point (42 atoms, 2×2×2 k-mesh): 10 s on 16 vCPUs (AMD EPYC).", "Our DFT code, r²SCAN0 DFPT permittivity and Born charges with their ground state (42 atoms, 2×2×2 k-mesh): 4.1 min on 16 vCPUs (AMD EPYC).", "Together these used 58 vCPU-hours."]}}